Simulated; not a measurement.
{"series": "A molecule breaks one of a surface atom's bonds (the etchant: HF; the proton's relay: none; the surface: Ge(100)-(2×1), with one Br on each dimer atom; the site: 1; the atom's end groups at first: Br; the kind of bond: one to the solid; the earlier steps' gas: Br₂)", "what_changes": "the number of earlier steps on that atom", "about": "These values are gathered from the members' own records, and the series may have further members that aren't given here. A pair of members is compared in the methods that have both. The methods disagree on it if two put it in opposite orders, each by more than any stated margin, and it's otherwise too close to tell if one is within that margin. Signs are counted likewise. A percentage is null where the mean size is within the margin. Agreement between methods doesn't show that they're right.", "quantities": [{"quantity": "the barrier from the lowest earlier minimum on the surface to the saddle, in eV", "methods_and_checks": ["Plane-wave PAW DFT on slabs in VASP 6.6.1, with no zero-point terms. A learned potential proposed the structures, r²SCAN+rVV10 converged them, and any other method is a single point on those. Where 17 saddles from the same search were set against experiments, mostly for small molecules on silicon and metals, r²SCAN+rVV10's energy from the gas was off by 0.38 eV on average (70% of their mean size), and too low in 16. Against seven measured activation energies of eliminations from silanes, halodisilanes and germanes in the gas, r²SCAN+rVV10 with zero-point terms was off by 0.18 eV on average (8%), and missed our mark on the changes between like reactions (0.28 eV off, or about 100% of their mean size). On those molecules ωB97M-V (7%) and CCSD(T) (5%) met our marks. The highest step of one atom's removal didn't predict the measured activation energies of eight whole etches of Si and SiO₂, and missed our mark. Three of those, all by halogens or their atoms, had a stage for which no path to a stable product was found, and the other five were off by 0.8 eV on average (about 80%). These checks, and any counts of repeated searches, are from calculations in our DFT code, another code. The quickest 26 of 28 steps that were searched afresh in both codes had the same sort of outcome, though in one a search found only a part of the path. Their r²SCAN+rVV10 barriers and other energies differed by a mean 0.018 eV (under 2%), and by at most 0.05 eV but for two reaction energies (0.13 and 0.28 eV), whose searches probably found different products. The other 2 weren't compared. RPBE has no dispersion term, so can put a state that dispersion binds, as it does a large adsorbed molecule, far too high. The methods' agreement is therefore also counted without it. A value “on a cluster” is a hybrid's on the slab, corrected to the named method on a cluster that is cut from it, and so isn't independent of that hybrid's."], "members": [{"member": "0, (*Ge)₂(*GeBr)GeBr, bond to *GeBr (a dimer bond)", "r²SCAN+rVV10": 1.94, "HSE06-D3(BJ)": 2.01, "rev-vdW-DF2": 1.8, "RPBE": 2.02}, {"member": "1, (*Ge)₂GeBr₂, bond to *Ge (a back bond)", "note": "Its own record lists a doubt. One of its site's halogens bridges two atoms. Its path starts after some of the surface's atoms have changed their bonds, whose barrier wasn't calculated. Its layer is crowded, and the value includes that strain or its relief. DFT also followed a path whose top lies 0.22 eV lower. It was passed over for a side reaction or for its product, so there may be an easier way.", "r²SCAN+rVV10": 1.16, "HSE06-D3(BJ)": 1.26, "rev-vdW-DF2": 1.1, "RPBE": 1.15, "ωB97M-V on a cluster": 1.23}], "agreement": {"margin": 0.03, "all methods but RPBE and ωB97M-V on a cluster": {"on_each_member's_sign": {"agree": 2, "disagree": 0}, "on_each_pair's_order": {"agree": 1, "disagree": 0}}, "all methods": {"on_each_member's_sign": {"agree": 2, "disagree": 0}, "on_each_pair's_order": {"agree": 1, "disagree": 0}}, "HSE06-D3(BJ) against r²SCAN+rVV10": {"on_each_member's_sign": {"agree": 2, "disagree": 0}, "on_each_pair's_order": {"agree": 1, "disagree": 0}, "mean_difference": 0.085, "mean_absolute_difference_as_percent_of_the_mean_size": 5.5, "mean_absolute_difference_in_changes_between_members_as_percent_of_their_mean_size": 3.8}, "rev-vdW-DF2 against r²SCAN+rVV10": {"on_each_member's_sign": {"agree": 2, "disagree": 0}, "on_each_pair's_order": {"agree": 1, "disagree": 0}, "mean_difference": -0.1, "mean_absolute_difference_as_percent_of_the_mean_size": 6.5, "mean_absolute_difference_in_changes_between_members_as_percent_of_their_mean_size": 10.3}, "RPBE against r²SCAN+rVV10": {"on_each_member's_sign": {"agree": 2, "disagree": 0}, "on_each_pair's_order": {"agree": 1, "disagree": 0}, "mean_difference": 0.035, "mean_absolute_difference_as_percent_of_the_mean_size": 2.9, "mean_absolute_difference_in_changes_between_members_as_percent_of_their_mean_size": 11.5}}}, {"quantity": "the largest rise on the whole way from the reactants to the products, any desorption included, in eV", "methods_and_checks": ["Plane-wave PAW DFT on slabs in VASP 6.6.1, with no zero-point terms. A learned potential proposed the structures, r²SCAN+rVV10 converged them, and any other method is a single point on those. Where 17 saddles from the same search were set against experiments, mostly for small molecules on silicon and metals, r²SCAN+rVV10's energy from the gas was off by 0.38 eV on average (70% of their mean size), and too low in 16. Against seven measured activation energies of eliminations from silanes, halodisilanes and germanes in the gas, r²SCAN+rVV10 with zero-point terms was off by 0.18 eV on average (8%), and missed our mark on the changes between like reactions (0.28 eV off, or about 100% of their mean size). On those molecules ωB97M-V (7%) and CCSD(T) (5%) met our marks. The highest step of one atom's removal didn't predict the measured activation energies of eight whole etches of Si and SiO₂, and missed our mark. Three of those, all by halogens or their atoms, had a stage for which no path to a stable product was found, and the other five were off by 0.8 eV on average (about 80%). These checks, and any counts of repeated searches, are from calculations in our DFT code, another code. The quickest 26 of 28 steps that were searched afresh in both codes had the same sort of outcome, though in one a search found only a part of the path. Their r²SCAN+rVV10 barriers and other energies differed by a mean 0.018 eV (under 2%), and by at most 0.05 eV but for two reaction energies (0.13 and 0.28 eV), whose searches probably found different products. The other 2 weren't compared. RPBE has no dispersion term, so can put a state that dispersion binds, as it does a large adsorbed molecule, far too high. The methods' agreement is therefore also counted without it. A value “on a cluster” is a hybrid's on the slab, corrected to the named method on a cluster that is cut from it, and so isn't independent of that hybrid's."], "members": [{"member": "0, (*Ge)₂(*GeBr)GeBr, bond to *GeBr (a dimer bond)", "r²SCAN+rVV10": 1.94, "HSE06-D3(BJ)": 2.01, "rev-vdW-DF2": 1.8, "RPBE": 2.15}, {"member": "1, (*Ge)₂GeBr₂, bond to *Ge (a back bond)", "note": "Its own record lists a doubt. One of its site's halogens bridges two atoms. Its path starts after some of the surface's atoms have changed their bonds, whose barrier wasn't calculated. Its layer is crowded, and the value includes that strain or its relief.", "r²SCAN+rVV10": 1.16, "HSE06-D3(BJ)": 1.26, "rev-vdW-DF2": 1.1, "RPBE": 1.46, "ωB97M-V on a cluster": 1.23}], "agreement": {"margin": 0.03, "all methods but RPBE and ωB97M-V on a cluster": {"on_each_member's_sign": {"agree": 2, "disagree": 0}, "on_each_pair's_order": {"agree": 1, "disagree": 0}}, "all methods": {"on_each_member's_sign": {"agree": 2, "disagree": 0}, "on_each_pair's_order": {"agree": 1, "disagree": 0}}, "HSE06-D3(BJ) against r²SCAN+rVV10": {"on_each_member's_sign": {"agree": 2, "disagree": 0}, "on_each_pair's_order": {"agree": 1, "disagree": 0}, "mean_difference": 0.085, "mean_absolute_difference_as_percent_of_the_mean_size": 5.5, "mean_absolute_difference_in_changes_between_members_as_percent_of_their_mean_size": 3.8}, "rev-vdW-DF2 against r²SCAN+rVV10": {"on_each_member's_sign": {"agree": 2, "disagree": 0}, "on_each_pair's_order": {"agree": 1, "disagree": 0}, "mean_difference": -0.1, "mean_absolute_difference_as_percent_of_the_mean_size": 6.5, "mean_absolute_difference_in_changes_between_members_as_percent_of_their_mean_size": 10.3}, "RPBE against r²SCAN+rVV10": {"on_each_member's_sign": {"agree": 2, "disagree": 0}, "on_each_pair's_order": {"agree": 1, "disagree": 0}, "mean_difference": 0.255, "mean_absolute_difference_as_percent_of_the_mean_size": 16.5, "mean_absolute_difference_in_changes_between_members_as_percent_of_their_mean_size": 11.5}}}, {"quantity": "the saddle's energy from the gas, in eV", "methods_and_checks": ["Plane-wave PAW DFT on slabs in VASP 6.6.1, with no zero-point terms. A learned potential proposed the structures, r²SCAN+rVV10 converged them, and any other method is a single point on those. Where 17 saddles from the same search were set against experiments, mostly for small molecules on silicon and metals, r²SCAN+rVV10's energy from the gas was off by 0.38 eV on average (70% of their mean size), and too low in 16. Against seven measured activation energies of eliminations from silanes, halodisilanes and germanes in the gas, r²SCAN+rVV10 with zero-point terms was off by 0.18 eV on average (8%), and missed our mark on the changes between like reactions (0.28 eV off, or about 100% of their mean size). On those molecules ωB97M-V (7%) and CCSD(T) (5%) met our marks. The highest step of one atom's removal didn't predict the measured activation energies of eight whole etches of Si and SiO₂, and missed our mark. Three of those, all by halogens or their atoms, had a stage for which no path to a stable product was found, and the other five were off by 0.8 eV on average (about 80%). These checks, and any counts of repeated searches, are from calculations in our DFT code, another code. The quickest 26 of 28 steps that were searched afresh in both codes had the same sort of outcome, though in one a search found only a part of the path. Their r²SCAN+rVV10 barriers and other energies differed by a mean 0.018 eV (under 2%), and by at most 0.05 eV but for two reaction energies (0.13 and 0.28 eV), whose searches probably found different products. The other 2 weren't compared. RPBE has no dispersion term, so can put a state that dispersion binds, as it does a large adsorbed molecule, far too high. The methods' agreement is therefore also counted without it. A value “on a cluster” is a hybrid's on the slab, corrected to the named method on a cluster that is cut from it, and so isn't independent of that hybrid's."], "members": [{"member": "0, (*Ge)₂(*GeBr)GeBr, bond to *GeBr (a dimer bond)", "r²SCAN+rVV10": 1.53, "HSE06-D3(BJ)": 1.73, "rev-vdW-DF2": 1.46, "RPBE": 2.15, "ωB97M-V on a cluster": 1.7}, {"member": "1, (*Ge)₂GeBr₂, bond to *Ge (a back bond)", "note": "Its own record lists a doubt. One of its site's halogens bridges two atoms. Its path starts after some of the surface's atoms have changed their bonds, whose barrier wasn't calculated. Its layer is crowded, and the value includes that strain or its relief.", "r²SCAN+rVV10": 0.86, "HSE06-D3(BJ)": 1.1, "rev-vdW-DF2": 0.96, "RPBE": 1.46, "ωB97M-V on a cluster": 1.08}], "agreement": {"margin": 0.03, "all methods but RPBE and ωB97M-V on a cluster": {"on_each_member's_sign": {"agree": 2, "disagree": 0}, "on_each_pair's_order": {"agree": 1, "disagree": 0}}, "all methods": {"on_each_member's_sign": {"agree": 2, "disagree": 0}, "on_each_pair's_order": {"agree": 1, "disagree": 0}}, "HSE06-D3(BJ) against r²SCAN+rVV10": {"on_each_member's_sign": {"agree": 2, "disagree": 0}, "on_each_pair's_order": {"agree": 1, "disagree": 0}, "mean_difference": 0.22, "mean_absolute_difference_as_percent_of_the_mean_size": 18.4, "mean_absolute_difference_in_changes_between_members_as_percent_of_their_mean_size": 6.0}, "rev-vdW-DF2 against r²SCAN+rVV10": {"on_each_member's_sign": {"agree": 2, "disagree": 0}, "on_each_pair's_order": {"agree": 1, "disagree": 0}, "mean_difference": 0.015, "mean_absolute_difference_as_percent_of_the_mean_size": 7.1, "mean_absolute_difference_in_changes_between_members_as_percent_of_their_mean_size": 25.4}, "RPBE against r²SCAN+rVV10": {"on_each_member's_sign": {"agree": 2, "disagree": 0}, "on_each_pair's_order": {"agree": 1, "disagree": 0}, "mean_difference": 0.61, "mean_absolute_difference_as_percent_of_the_mean_size": 51.0, "mean_absolute_difference_in_changes_between_members_as_percent_of_their_mean_size": 3.0}, "ωB97M-V on a cluster against r²SCAN+rVV10": {"on_each_member's_sign": {"agree": 2, "disagree": 0}, "on_each_pair's_order": {"agree": 1, "disagree": 0}, "mean_difference": 0.195, "mean_absolute_difference_as_percent_of_the_mean_size": 16.3, "mean_absolute_difference_in_changes_between_members_as_percent_of_their_mean_size": 7.5}}}, {"quantity": "the adsorption energy, in eV", "methods_and_checks": ["Plane-wave PAW DFT on slabs in VASP 6.6.1, with no zero-point terms. A learned potential proposed the structures, r²SCAN+rVV10 converged them, and any other method is a single point on those. Where 17 saddles from the same search were set against experiments, mostly for small molecules on silicon and metals, r²SCAN+rVV10's energy from the gas was off by 0.38 eV on average (70% of their mean size), and too low in 16. Against seven measured activation energies of eliminations from silanes, halodisilanes and germanes in the gas, r²SCAN+rVV10 with zero-point terms was off by 0.18 eV on average (8%), and missed our mark on the changes between like reactions (0.28 eV off, or about 100% of their mean size). On those molecules ωB97M-V (7%) and CCSD(T) (5%) met our marks. The highest step of one atom's removal didn't predict the measured activation energies of eight whole etches of Si and SiO₂, and missed our mark. Three of those, all by halogens or their atoms, had a stage for which no path to a stable product was found, and the other five were off by 0.8 eV on average (about 80%). These checks, and any counts of repeated searches, are from calculations in our DFT code, another code. The quickest 26 of 28 steps that were searched afresh in both codes had the same sort of outcome, though in one a search found only a part of the path. Their r²SCAN+rVV10 barriers and other energies differed by a mean 0.018 eV (under 2%), and by at most 0.05 eV but for two reaction energies (0.13 and 0.28 eV), whose searches probably found different products. The other 2 weren't compared. RPBE has no dispersion term, so can put a state that dispersion binds, as it does a large adsorbed molecule, far too high. The methods' agreement is therefore also counted without it. A value “on a cluster” is a hybrid's on the slab, corrected to the named method on a cluster that is cut from it, and so isn't independent of that hybrid's."], "members": [{"member": "0, (*Ge)₂(*GeBr)GeBr, bond to *GeBr (a dimer bond)", "r²SCAN+rVV10": -0.41, "HSE06-D3(BJ)": -0.29, "rev-vdW-DF2": -0.34, "RPBE": 0.13}, {"member": "1, (*Ge)₂GeBr₂, bond to *Ge (a back bond)", "note": "Its own record lists a doubt. One of its site's halogens bridges two atoms. Its path starts after some of the surface's atoms have changed their bonds, whose barrier wasn't calculated. Its layer is crowded, and the value includes that strain or its relief.", "r²SCAN+rVV10": -0.3, "HSE06-D3(BJ)": -0.16, "rev-vdW-DF2": -0.15, "RPBE": 0.31, "ωB97M-V on a cluster": -0.15}], "agreement": {"margin": 0.03, "all methods but RPBE and ωB97M-V on a cluster": {"on_each_member's_sign": {"agree": 2, "disagree": 0}, "on_each_pair's_order": {"agree": 1, "disagree": 0}}, "all methods": {"on_each_member's_sign": {"agree": 0, "disagree": 2}, "on_each_pair's_order": {"agree": 1, "disagree": 0}}, "HSE06-D3(BJ) against r²SCAN+rVV10": {"on_each_member's_sign": {"agree": 2, "disagree": 0}, "on_each_pair's_order": {"agree": 1, "disagree": 0}, "mean_difference": 0.13, "mean_absolute_difference_as_percent_of_the_mean_size": 36.6, "mean_absolute_difference_in_changes_between_members_as_percent_of_their_mean_size": 18.2}, "rev-vdW-DF2 against r²SCAN+rVV10": {"on_each_member's_sign": {"agree": 2, "disagree": 0}, "on_each_pair's_order": {"agree": 1, "disagree": 0}, "mean_difference": 0.11, "mean_absolute_difference_as_percent_of_the_mean_size": 31.0, "mean_absolute_difference_in_changes_between_members_as_percent_of_their_mean_size": 72.7}, "RPBE against r²SCAN+rVV10": {"on_each_member's_sign": {"agree": 0, "disagree": 2}, "on_each_pair's_order": {"agree": 1, "disagree": 0}, "mean_difference": 0.575, "mean_absolute_difference_as_percent_of_the_mean_size": 162.0, "mean_absolute_difference_in_changes_between_members_as_percent_of_their_mean_size": 63.6}}}, {"quantity": "the reaction energy, in eV", "methods_and_checks": ["Plane-wave PAW DFT on slabs in VASP 6.6.1, with no zero-point terms. A learned potential proposed the structures, r²SCAN+rVV10 converged them, and any other method is a single point on those. Where 17 saddles from the same search were set against experiments, mostly for small molecules on silicon and metals, r²SCAN+rVV10's energy from the gas was off by 0.38 eV on average (70% of their mean size), and too low in 16. Against seven measured activation energies of eliminations from silanes, halodisilanes and germanes in the gas, r²SCAN+rVV10 with zero-point terms was off by 0.18 eV on average (8%), and missed our mark on the changes between like reactions (0.28 eV off, or about 100% of their mean size). On those molecules ωB97M-V (7%) and CCSD(T) (5%) met our marks. The highest step of one atom's removal didn't predict the measured activation energies of eight whole etches of Si and SiO₂, and missed our mark. Three of those, all by halogens or their atoms, had a stage for which no path to a stable product was found, and the other five were off by 0.8 eV on average (about 80%). These checks, and any counts of repeated searches, are from calculations in our DFT code, another code. The quickest 26 of 28 steps that were searched afresh in both codes had the same sort of outcome, though in one a search found only a part of the path. Their r²SCAN+rVV10 barriers and other energies differed by a mean 0.018 eV (under 2%), and by at most 0.05 eV but for two reaction energies (0.13 and 0.28 eV), whose searches probably found different products. The other 2 weren't compared. RPBE has no dispersion term, so can put a state that dispersion binds, as it does a large adsorbed molecule, far too high. The methods' agreement is therefore also counted without it. A value “on a cluster” is a hybrid's on the slab, corrected to the named method on a cluster that is cut from it, and so isn't independent of that hybrid's."], "members": [{"member": "0, (*Ge)₂(*GeBr)GeBr, bond to *GeBr (a dimer bond)", "note": "It's to the lowest product found. The path's own is +0.48 eV in r²SCAN+rVV10. ", "r²SCAN+rVV10": -0.22, "HSE06-D3(BJ)": 0.01, "rev-vdW-DF2": -0.14, "RPBE": 0.56}, {"member": "1, (*Ge)₂GeBr₂, bond to *Ge (a back bond)", "note": "Its own record lists a doubt. One of its site's halogens bridges two atoms. Its path starts after some of the surface's atoms have changed their bonds, whose barrier wasn't calculated. Its layer is crowded, and the value includes that strain or its relief. It's to the lowest product found. The path's own is -0.70 eV in r²SCAN+rVV10. The lowest product also has Ge52–Br81 parted, which its energy includes. ", "r²SCAN+rVV10": -0.78, "HSE06-D3(BJ)": -0.54, "rev-vdW-DF2": -0.46, "RPBE": -0.19}], "agreement": {"margin": 0.03, "all methods but RPBE": {"on_each_member's_sign": {"agree": 1, "disagree": 0, "too_close_to_tell": 1}, "on_each_pair's_order": {"agree": 1, "disagree": 0}}, "all methods": {"on_each_member's_sign": {"agree": 1, "disagree": 1}, "on_each_pair's_order": {"agree": 1, "disagree": 0}}, "HSE06-D3(BJ) against r²SCAN+rVV10": {"on_each_member's_sign": {"agree": 1, "disagree": 0, "too_close_to_tell": 1}, "on_each_pair's_order": {"agree": 1, "disagree": 0}, "mean_difference": 0.235, "mean_absolute_difference_as_percent_of_the_mean_size": 47.0, "mean_absolute_difference_in_changes_between_members_as_percent_of_their_mean_size": 1.8}, "rev-vdW-DF2 against r²SCAN+rVV10": {"on_each_member's_sign": {"agree": 2, "disagree": 0}, "on_each_pair's_order": {"agree": 1, "disagree": 0}, "mean_difference": 0.2, "mean_absolute_difference_as_percent_of_the_mean_size": 40.0, "mean_absolute_difference_in_changes_between_members_as_percent_of_their_mean_size": 42.9}, "RPBE against r²SCAN+rVV10": {"on_each_member's_sign": {"agree": 1, "disagree": 1}, "on_each_pair's_order": {"agree": 1, "disagree": 0}, "mean_difference": 0.685, "mean_absolute_difference_as_percent_of_the_mean_size": 137.0, "mean_absolute_difference_in_changes_between_members_as_percent_of_their_mean_size": 33.9}}}]}